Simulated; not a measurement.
{"formula": "MgRu2O6", "space_group": "P4_2/mnm", "property": "surface energy and band edges", "of": {"face": "(1 0 0)", "termination": "2 O, with O at 0.09 Å beneath it as cut"}, "method": {"name": "r²SCAN on a slab, with HSE06 for the band edges that are marked so", "program": "dft", "known_error": "Magnets with a gap are untested, and on ten faces of other crystals ionisation energies were on average 0.8 eV too low in r²SCAN and 0.4 eV off in HSE06, and up to 1.7 and 1.1 too low."}, "notes": ["The slab was started in the crystal's magnetic order, and no other was tried at the face.", "The moments are sizes, for each element's outermost atoms, however deep those lie. Each is within a sphere whose radius is about 0.4 of its atom's shortest bond, so a change in that bond at the face changes the value by that alone.", "The cut breaks 9.6 Ru–O (1.94 Å) and 4.8 Mg–O (2.07 Å) bonds per nm², for the two new faces together.", "The slab's atoms weren't shaken in DFT, so any distortion that orders the orbitals at the face may have been missed. In our tests with a U on six faces whose ions have a choice of orbitals, shaking lowered two surface energies, by 12 and 23%.", "The slab is bare and stoichiometric. A learned potential (PET-OMat) chose its cut and starting positions, from which r²SCAN relaxed it, with its middle held. A reconstruction may have been missed.", "The remaining notes are on the crystal's structure and ground state.", "r²SCAN can choose the wrong magnetic order, or give one to a crystal that really has none."], "caution": "The crystal's structure or ground state is in some doubt; see the notes after the results.", "structure": {"cell": {"a": 4.603, "c": 9.024}, "sites": [["Mg", "2a", 0, 0, 0], ["Ru", "4e", 0, 0, 0.3291], ["O", "4f", 0.3176, 0.3176, 0], ["O", "8j", 0.2986, 0.2986, 0.3253]], "relaxed_in": "r²SCAN", "starting_structure": "a calculated one from the Open Quantum Materials Database", "slab": {"atoms": 90, "thickness_A": 23.0, "surface_cell": {"a": 4.6, "b": 9.02, "gamma": 90.0}}}, "values": {"surface_energy_J_per_m2": 1.25, "ionisation_energy_eV": 6.49, "electron_affinity_eV": 6.26, "ionisation_energy_hse06_eV": 7.3, "electron_affinity_hse06_eV": 5.95, "gap_at_face_eV": 0.23, "tensile_surface_stress_averaged_over_directions_N_per_m": 0.1, "outer_atoms_move_out_from_slab_middle_A": {"O": 0.15}, "moment_within_spheres_of_topmost_atoms_μB": {"Ru": {"least": 0.68, "greatest": 1.09}}, "their_moment_within_spheres_in_the_crystal_μB": {"Ru": 1.26}}, "ground_state": {"method": "r²SCAN", "program": "dft", "energy_above_hull_meV_per_atom": 0, "magnetic_order": "antiferromagnetic"}, "notes_on_the_results": {"notes": ["The remaining notes are on the crystal's structure and ground state.", "Without a U, the gap in r²SCAN of a compound with moments on an open d shell can be several times too narrow.", "The ground state leaves out spin–orbit coupling, which is strong on Ru, and can change or remove the moments, and with them the order and any gap."]}, "run_times": {"this_property": ["The learned potential PET-OMat, first guess at the structure, which DFT may not use (18 atoms): 8 s on 4 vCPUs (AMD EPYC).", "The learned potential PET-OMat, screening and relaxations of candidate slabs, 4 runs: from 46 s (at most 96 atoms, 1 face) to 6.7 min (at most 96 atoms, 10 faces) on 16 vCPUs (AMD EPYC), summing to 13 min.", "r²SCAN relaxation in a fixed cell, 4 runs (spin-polarised, cell with vacuum): from 6 s (54 atoms, 15 k-points, 7 steps) to 17 s (108 atoms, 24 k-points, 8 steps) on one H100 GPU, summing to 41 s.", "r²SCAN relaxation in a fixed cell, 3 runs (spin-polarised, cell with vacuum): from 2.6 min (72 atoms, 24 k-points, 5 steps) to 4.2 min (90 atoms, 15 k-points, 8 steps) on 16 vCPUs (AMD EPYC), summing to 11 min.", "r²SCAN single point, 3 runs (spin-polarised): from 5 s (54 atoms, 21 k-points, cell with vacuum) to 9 s (72 atoms, 54 k-points, cell with vacuum) on one H100 GPU, summing to 20 s.", "r²SCAN single point (108 atoms, 54 k-points, spin-polarised, cell with vacuum): 4.2 min on 32 vCPUs (AMD EPYC).", "r²SCAN single point, 6 runs (spin-polarised, cell with vacuum): from 33 s (54 atoms, 8 k-points) to 4.0 min (90 atoms, 28 k-points) on 16 vCPUs, summing to 12 min.", "r²SCAN single point, 2 runs (18 atoms, spin-polarised): 48 s (189 k-points) and 2.5 min (224 k-points) on 4 vCPUs.", "HSE06 single point with band energies (18 atoms, 75 k-points, bands at 3 k-points, spin-polarised): 69 s on 16 vCPUs (AMD EPYC).", "r²SCAN single point with band energies, 2 runs (18 atoms, bands at 1 k-point, spin-polarised): 14 s (75 k-points) and 19 s (128 k-points) on 4 vCPUs.", "r²SCAN single point with band energies, 2 runs (90 atoms, spin-polarised, cell with vacuum): 4.1 min (21 k-points, bands at 18 k-points) and 6.8 min (28 k-points, bands at 22 k-points) on 16 vCPUs (AMD EPYC).", "HSE06 single point, with its SCF unconverged (72 atoms, 12 k-points, spin-polarised, cell with vacuum): 7.5 min on 32 vCPUs (AMD EPYC).", "HSE06 single point (72 atoms, 12 k-points, spin-polarised, cell with vacuum): 74 min on 32 vCPUs (AMD EPYC).", "HSE06 single point, 2 runs (54 atoms, 8 k-points, spin-polarised, cell with vacuum): 48 to 51 min each on 16 vCPUs (AMD EPYC).", "Together these used 85 vCPU-hours and 61 s of an H100.", "These runs were for 3 cuts of its faces together."]}}